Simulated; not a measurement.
{"formula": "Sc2TaN3", "space_group": "Pnma", "property": "relaxed structure and formation energy", "method": {"name": "r²SCAN", "program": "dft", "known_error": "On compounds other than oxides and halides in our tests, it missed measured formation enthalpies by 0.06 eV per atom and volumes by 1.6% on average. Its competing phases and elements may have used any of our builds. Put on one zero, their energies agreed within 0.13 meV per atom in nine of ten, but about one magnetic run in fifty ended in another state."}, "notes": ["A learned potential took the relaxation's first steps, and DFT finished it. No distortion of lower symmetry was looked for, except any that an order of spins or orbitals brings, so the crystal may be unstable against one.", "The values with spin–orbit coupling rest on a further run, with no atom moved. All the others leave it out.", "The hull is built from a list of measured and predicted phases of these elements, in the same method. Most of those were relaxed by a learned potential and then loosely by DFT, which in a few left the potential's cell as it was.", "In our tests the cohesive energies of 22 transition metals missed by 0.4 eV per atom on average, and a compound carries its elements' errors in proportion.", "The states at the Fermi level are averaged over about 0.1 eV.", "A label such as Sc1 counts that element's sites, in the structure's order.", "The formation energy is relative to hcp Sc (ferromagnetic in r²SCAN, unlike the real metal; the moments lower that metal by about 40 meV per Sc atom), bcc Ta and N₂ molecules.", "Our list of phases has no other structure of this formula, so none was compared."], "values": {"formation_energy_eV_per_atom": -1.891, "energy_above_hull_meV_per_atom": 85, "cohesive_energy_eV_per_atom": 6.95, "band_gap_eV": 0.0, "states_at_fermi_level_per_eV_per_atom": 0.25, "unenhanced_sommerfeld_coefficient_mJ_per_K2_per_mol_of_atoms": 0.58, "density_g_per_cm3": 7.95, "volume_Å3_per_atom": 10.9, "magnetic_order": "none", "formation_energy_with_spin_orbit_eV_per_atom": -1.887, "band_gap_with_spin_orbit_eV": 0.0, "states_at_fermi_level_with_spin_orbit_per_eV_per_atom": 0.25, "dimensions_of_bonding": 3, "is_polar": false, "nearest_neighbours_Å": {"Ta–N": 2.19, "Sc–N": 2.21}, "neighbours": {"Sc1": "6 N (3 at 2.22, 2 at 2.23 and 1 at 2.24 Å), 5 Ta (2 at 3.11, 2 at 3.12 and 1 at 3.20 Å) and 7 Sc at 3.11 to 3.15 Å [ScN₆ octahedron]", "Sc2": "6 N (1 at 2.21, 4 at 2.22 and 1 at 2.23 Å), 5 Ta at 3.10 to 3.15 Å and 7 Sc at 3.11 to 3.15 Å [ScN₆ octahedron]", "Ta": "6 N (3 at 2.19 and 3 at 2.22 Å), 10 Sc at 3.10 to 3.20 Å and 2 Ta at 3.18 Å [TaN₆ octahedron]", "N1": "1 Ta at 2.19 Å and 5 Sc (2 at 2.22, 2 at 2.23 and 1 at 2.24 Å)", "N2": "2 Ta at 2.19 Å and 4 Sc (1 at 2.21 and 3 at 2.22 Å)", "N3": "3 Sc (2 at 2.22 and 1 at 2.23 Å) and 3 Ta at 2.22 Å"}, "lowest_mixture_of_other_formulas": [{"formula": "ScTaN2", "space_group": "P6_3/mmc", "share_of_atoms": 0.583, "formation_energy_eV_per_atom": -1.867, "structure_is_from": "the Materials Project"}, {"formula": "Sc9TaN10", "space_group": "P-1", "share_of_atoms": 0.417, "formation_energy_eV_per_atom": -2.13, "structure_is_from": "our own calculations"}], "energy_above_that_mixture_meV_per_atom": 85}, "structure": {"cell": {"a": 6.268, "b": 4.432, "c": 9.415}, "sites": [["Sc", "4c", 0.1226, 0.25, 0.2473], ["Sc", "4c", 0.1259, 0.25, 0.917], ["Ta", "4c", 0.1257, 0.25, 0.5874], ["N", "4c", 0.3673, 0.25, 0.4199], ["N", "4c", 0.3748, 0.25, 0.75], ["N", "4c", 0.3789, 0.25, 0.0822]], "relaxed_in": "r²SCAN", "before_relaxation": {"source": "a calculated one from the Alexandria database", "space_group": "Pnma", "cell": {"a": 6.304, "b": 4.443, "c": 9.476}, "sites": [["Sc", "4c", 0.1221, 0.25, 0.2476], ["Sc", "4c", 0.126, 0.25, 0.9172], ["Ta", "4c", 0.1266, 0.25, 0.5881], ["N", "4c", 0.3671, 0.25, 0.4199], ["N", "4c", 0.3748, 0.25, 0.7495], ["N", "4c", 0.3788, 0.25, 0.0822]]}}, "notes_on_the_results": {"notes": ["Through its 6 N, Sc1 shares edges with 7 Sc and 5 Ta, and corners with 4 Sc (Sc–N–Sc 177 to 178°) and 2 Ta. Through its 6 N, Sc2 shares edges with 7 Sc and 5 Ta, and corners with 6 Sc (Sc–N–Sc 177 to 180°). Through its 6 N, Ta shares edges with 10 Sc and 2 Ta, and corners with 2 Sc and 4 Ta (Ta–N–Ta 177 to 180°).", "No lower state came from starting with parallel or opposed spins."]}, "run_times": {"relaxation_and_ground_state": ["The learned potential PET-MAD, first guess at the structure, which DFT may not use (24 atoms): 10 s on 4 vCPUs (AMD EPYC).", "r²SCAN single point, 7 runs (24 atoms): from 13 s (36 k-points, spin-polarised) to 2.2 min (120 k-points, spin-polarised, light settings) on 4 vCPUs, summing to 5.3 min.", "r²SCAN single point, 6 runs: from 9 s (24 atoms, 120 k-points, spin-polarised, light settings) to 41 s (48 atoms, 72 k-points, spin-polarised, light settings) on 16 vCPUs (AMD EPYC), summing to 2.2 min.", "r²SCAN single point (48 atoms, 64 k-points, spin-polarised, light settings): 4 s on one H100 GPU.", "r²SCAN relaxation (24 atoms, 140 k-points, 5 steps): 4 s on one H100 GPU.", "r²SCAN relaxation (24 atoms, 336 k-points, 4 steps): 1.8 min on 4 vCPUs (Intel Xeon Platinum 8488C).", "r²SCAN single point with band energies (24 atoms, 180 k-points, bands at 174 k-points): 3 s on one H100 GPU.", "r²SCAN single point with density of states (24 atoms, 105 k-points, 840-point k-mesh for the density of states): 22 s on 16 vCPUs (Intel Xeon).", "r²SCAN+SOC single point with density of states (24 atoms, 105 k-points, 840-point k-mesh for the density of states): 80 s on 16 vCPUs (AMD EPYC).", "Together these used 92 vCPU-minutes and 10 s of an H100."]}}